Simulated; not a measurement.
{"formula": "RbKCoO3", "space_group": "P2_1/m", "property": "refractive index and optical absorption", "method": {"name": "r²SCAN+U by independent particles, moved to HSE06's gap, without excitons, local fields, phonons or spin–orbit coupling", "program": "our DFT code", "known_error": "We have no test on magnets, and in our tests on 54 other crystals with direct gaps over 1.2 eV, it missed the refractive index measured below the gap by 3% on average."}, "notes": ["The onsets share the error of HSE06's gap. In our tests on 44 magnetic insulators of 3d metals, HSE06 missed the measured gap, mostly an edge of absorption, by 0.7 eV on average, and was usually too wide.", "Coordinates of k are in the reciprocal axes of the conventional cell.", "The remaining notes are on the crystal's structure and ground state.", "In our tests on oxides, the gap in r²SCAN with a U missed measured ones by 0.5 eV on average, and was about as often too wide as too narrow.", "r²SCAN+U can choose the wrong magnetic order, or give one to a crystal that really has none."], "caution": "Some of these results are doubtful; see the notes after them.", "structure": {"cell": {"a": 6.035, "b": 5.337, "c": 6.212, "beta": 109.13}, "sites": [["Rb", "2e", 0.1857, 0.25, 0.0046], ["K", "2e", 0.5123, 0.25, 0.6858], ["Co", "2e", 0.9295, 0.25, 0.4219], ["O", "2e", 0.6967, 0.25, 0.1562], ["O", "4f", 0.1393, 0.0004, 0.3978]], "relaxed_in": "r²SCAN+U (U = 2.3 eV on Co)", "starting_structure": "a calculated one from the Alexandria database"}, "values": {"refractive_index_at_long_wavelengths": 2.03, "electronic_permittivity": 4.12, "refractive_index_at_589_nm": 2.23, "refractive_index_at_589_nm_by_polarisation": {"at 17° from a": 2.07, "at 36° from c": 2.1, "along b": 2.49}, "birefringence_at_long_wavelengths": 0.258, "birefringence_at_589_nm": 0.413, "abbe_number": null, "onset_of_direct_absorption_at_1_per_μm_eV": 2.58, "onset_above_band_gap_eV": 0.31, "onset_of_direct_absorption_at_10_per_μm_eV": 2.81, "direct_absorption_at_589_nm_per_μm": 0, "efficiency_of_an_ideal_solar_cell_0.5_μm_thick_by_direct_absorption_percent": 11.1}, "ground_state": {"method": "r²SCAN+U", "program": "our DFT code", "energy_above_hull_meV_per_atom": 39, "magnetic_order": "antiferromagnetic"}, "repeats": [{"of": "an absorption spectrum", "report": ["Where the record gives no value, any figure that this repeat has for it isn't a value either.", "Optical spectrum by independent particles, in VASP with r²SCAN+U, on the structure that r²SCAN+U relaxed in our DFT code, without excitons, local fields, phonons or spin–orbit coupling. It takes from our DFT code what the highest bands add to ε₁. VASP's own direct gap at our DFT code's k-point is 1.04 eV, against 1.02 in our DFT code. VASP's spectrum is moved to the first run's gaps in HSE06, which weren't repeated here.", "It gives: Kane energy of the transition across the least direct gap, 0.00 eV; photon energy at which absorption reaches 1 per μm, 2.57 eV; height of the onset of absorption above the band gap, 0.30 eV; absorption coefficient at 589 nm, 0.00 per μm; spread of the onset of absorption between polarisations, 0.54 eV; refractive index at 589 nm, 2.21; birefringence at 589 nm, 0.396; electronic permittivity by independent particles, 4.09; long-wave birefringence by independent particles, 0.251; limiting solar efficiency of a film 500 nm thick, 11.2%."]}], "notes_on_the_results": {"notes": ["Every transition is moved up by 1.28 eV, which makes the least direct gap 2.30 eV, as in HSE06. The band gap in HSE06 is 2.27 eV, and without phonons nothing is absorbed between the two.", "The transition across r²SCAN+U's least direct gap, at the zone-boundary point k = (0, 0.5, 0.5), is forbidden or nearly so: its Kane energy 2|p|²/m is under 0.01 eV. No transition at that point up to 3.0 eV higher has a mean Kane energy of 1 eV.", "Some polarisation reaches 1 per μm at 2.55 eV, and at 3.09 eV all of them do, a spread of 0.53 eV. The first polarisation lies at 30° from a and the last at 48° from c, 89° apart.", "Up to 9 eV, the mean ε₂, smoothed by 0.1 eV, has peaks of 4.3 at 2.9 eV, 4.8 at 4.4 eV and 7.0 at 6.4 eV.", "The mean index rises by 0.3556 from 656 to 486 nm, for an Abbe number of 3.5, which doesn't count, since the crystal absorbs at or near those wavelengths.", "Sunlight (AM1.5G) offers 9.5 mA/cm² above the band gap of 2.27 eV, of which a film 500 nm thick on a mirror, with no reflection at its front, absorbs 6.2. With only the radiative loss of a perfect absorber with that gap, a film's efficiency would be 11.1%. That is as uncertain as the absorption near the edge.", "The shift exceeds the gap that it corrects, so the strength of the absorption near the edge is uncertain. Where that absorption is strong, the index is uncertain too, even at long wavelengths. In a magnet one shift for all transitions is crude, and those within an ion's own shell, which colour many such crystals, are missing."]}, "run_times": {"this_property": ["Our DFT code, HSE06 single point with band energies (12 atoms, 36 k-points, bands at 10 k-points, spin-polarised): 41 s on 16 vCPUs (Intel Xeon).", "Our DFT code, r²SCAN+U single point with independent-particle optics (12 atoms, 216 k-points, 103 bands, k·p interpolation between the k-points, spin-polarised): 90 s on 16 vCPUs (Intel Xeon).", "Our DFT code, r²SCAN+U single point with independent-particle optics (12 atoms, 216 k-points, 1 k-point for the optics, 27 empty bands, spin-polarised): 37 s on 16 vCPUs (Intel Xeon).", "Together these used 45 vCPU-minutes."]}}